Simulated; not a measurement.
{"formula": "Ba2InAlO5", "space_group": "P6_3/mmc", "property": "barrier to an ion's migration", "of": {"ion": "Ba", "charge": 2, "mechanism": "vacancy", "path": "the easiest"}, "method": {"name": "HSE06 in a supercell, on paths from nudged elastic bands in the learned potential PET-MAD", "program": "The DFT code, with UPET 0.3.1 and ASE 3.30 for the paths", "known_error": "In our tests on 21 barriers of charged defects in insulators, nearly all of them vacancies, HSE06 missed the measured one by 0.16 eV on average and was too low in 17, where r²SCAN missed by 0.13 eV."}, "notes": ["The barrier is the least energy, above the lowest form of one isolated vacancy, at which the hops that were found join into an endless path. The energy to make the vacancy, its binding to other defects, and zero-point motion are left out.", "The supercell has 108 atoms and repeats every 10.1 Å, with the crystal's lattice held. The vacancy is made by removing Ba²⁺, against a uniform background charge, so no polaron goes with it. The lattice is r²SCAN's, and HSE06's own could give another barrier. The potential has no notion of charge, so its own energies may be those of another charge.", "The potential's own figures and the size corrections come from structures that the learned potential PET-MAD relaxed and DFT didn't. The potential was trained on r²SCAN, and has no notion of charge.", "Each energy has its own size correction, for the strain between the defect and its periodic copies, which the potential finds in a cell of 324 atoms.", "HSE06 samples the supercell's whole zone with one special k-point.", "An element's sites are numbered in the order in which the structure lists them.", "The search follows a limited number of forms and hops, and can miss a lower path.", "Fixed settings of the search for hops, unless a run says otherwise: BFGS relaxes the defect's forms to 0.015 eV/Å or for 150 steps, whichever comes first. Each hop is first relaxed halfway along, in up to 5 of the roomiest ways past the atoms in between. Only hops that may bear on a barrier, and a few more, get a band, by one of those ways. Another way gets one only if its middle lies below that band's top, so a lower way can be missed. A band starts with 5 to 9 images between its ends, and has springs of 1 eV/Å² and the improved tangent. FIRE moves it to 0.3 eV/Å or for 25 steps, and then, with its top image climbing and looser limits for the others, to 0.04 eV/Å or for 80 steps. A band that passes a resting place is split there. A top image that hasn't settled is then moved on its own, by BFGS. A hop is given up if its ends relax to other places, if over 0.12 eV/Å is left on its top image, or if an atom jumps over 2.2 Å between images. In a larger cell BFGS relaxes each form and saddle to 0.01 eV/Å or for 110 steps, with a saddle kept from moving along its unstable mode, or along its band if none is found. It counts as lost there if its fastest atom's distance to one of its 4 nearest neighbours changes by over 0.3 Å. Any band still running 120 minutes into the search is stopped, and so is any relaxation at 180 minutes.", "Fixed settings of the denser bands in PET-MAD: up to 12 hops that still have no saddle, and may decide the easiest path or the barrier that was asked for, get such bands from two starts, and keep the lower. Those have 7 to 35 images between their ends, whatever number the run has set, and springs of 5 eV/Å². FIRE moves them whole for up to 250 steps, and only then do their top images climb, by BFGS. They are given up 220 minutes into the search, and in this potential the search's other two limits on time are 180 minutes longer than usual.", "Fixed settings of DFT's correction of a hop: it takes up to 10 quasi-Newton steps, which start from the potential's force constants and move no atom over 0.2 Å. They end once the next is predicted to change the energy by under 0.02 eV, or 0.06 after the last that is allowed, and that change is added. A saddle whose first forces reach 0.15 eV/Å (rms) is also tested by a step off it, if any step is left. HSE06 takes its own such steps after the semilocal functional's, from that one's geometry and force constants wherever it has settled the cell.", "The remaining notes are on the crystal's structure and ground state.", "A real form can lie above another if it is made at high pressure or temperature. DFT can also misrank two forms, as r²SCAN puts rutile above anatase, and hcp Co above bcc.", "The gap of an oxide of Zn, Cd, In or tetravalent Sn in r²SCAN is often half the real one."], "caution": "Some of these results are doubtful; see the notes after them.", "structure": {"cell": {"a": 5.86, "c": 19.765}, "sites": [["Ba", "2a", 0, 0, 0], ["Ba", "2c", "1/3", "2/3", 0.25], ["Ba", "4f", "1/3", "2/3", 0.6057], ["In", "4f", "1/3", "2/3", 0.0667], ["Al", "4e", 0, 0, 0.1631], ["O", "2b", 0, 0, 0.25], ["O", "6g", 0.5, 0, 0], ["O", "12k", 0.1633, 0.3266, 0.1338]], "relaxed_in": "r²SCAN", "starting_structure": "a measured one from the Crystallography Open Database"}, "values": {"barrier_eV": 1.65, "path_crosses_the_crystal": "in the ab plane", "hops_calculated_in_DFT": [{"between": "Ba2 and Ba3", "length_Å": 4.43, "saddle_above_the_lowest_form_eV": 1.65}], "energy_above_the_lowest_form_eV": {"Ba2": 0.0, "Ba3": 0.28}, "neighbours_of_the_moving_ion": {"at_the_limiting_saddle": "4 O at 2.46 to 2.76 Å and 2 Al at 3.11 Å", "nearest_other_atom_there": "In at 3.46 Å", "nearest_O_there_had_they_not_moved": "2.36 to 3.13 Å", "nearest_O_when_it_is_on_its_lattice_site": "9 at 2.69 to 2.98 Å"}, "size_correction_in_the_barrier_eV": -0.05, "by_the_learned_potential_alone": {"barrier_eV": 1.55, "energies_along_the_limiting_hop_without_size_correction_eV": [0.0, 0.43, 1.11, 1.47, 1.6, 1.34, 0.71, 0.28, 0.14], "limiting_hop_bows_by_Å": 0.6}}, "ground_state": {"method": "r²SCAN", "program": "dft", "energy_above_hull_meV_per_atom": 18, "magnetic_order": "none"}, "notes_on_the_results": {"notes": ["In PET-MAD the perfect supercell is slightly unstable: relaxed from small random shifts, its atoms end up to 0.42 Å from their sites, and its energy falls by 5.0 meV per atom, or 0.54 eV in all. The hops are those of the distorted supercell, with one of each kind standing for the rest.", "As the potential relaxes it, without DFT, the vacancy is lowest at Ba2. It is 0.08 eV higher at Ba3 and 0.16 eV higher at Ba1.", "The potential, which knows no charge, moves atoms of another element by over 0.7 Å, so DFT also started the charged vacancy without that move. The two starts ended differently. At its last step, settled or not, the one without the move lay 0.42 eV above the lowest form in HSE06.", "For comparison, r²SCAN by the DFT code puts the limiting saddle 1.73 eV above the same form of the vacancy, with the same correction for the cell's size, where HSE06 has 1.65.", "On the vacancy as r²SCAN had relaxed it, HSE06 found forces of 0.06 eV/Å (rms), and took 1 step, which moved atoms by up to 0.04 Å. On the saddle as r²SCAN had relaxed it, HSE06 found forces of 0.07 eV/Å (rms), and took 1 step, which moved atoms by up to 0.05 Å.", "Of 8 candidate hops, the potential has a finished band for 3. The search dropped 4 of the 8 beforehand, for lying over about 5 eV halfway or for sliding to another resting place. With no correction for the cell's size, it has the limiting hop's top at 1.60 eV. The lowest hops that this calculation left to the potential are one from Ba1 to Ba3, of 3.98 Å, with its top at 2.66 eV; one from Ba3 to Ba3, of 5.71 Å along c, at 3.32 eV. Those with no finished band include one from Ba2 to Ba2, of 5.86 Å along a, whose roughly relaxed middle lies at 4.13 eV.", "HSE06's barrier was sought only for the easiest path. In the semilocal functional, the easiest path takes 1.79 eV, and joining hops into one network in all three directions takes 2.76 eV, by a calculation that rests partly on structures which only the potential relaxed.", "In the supercell the potential has 1.60 eV for the saddle that limits its own easiest path, and on the same structures, with no atom moved, a second potential, PET-OMat, has 1.37 eV.", "The remaining notes are on the crystal's structure and ground state.", "The crystal lies 18 meV per atom above another structure of this formula, one built by analogy with a form of Ba₂InGaO₅, in space group Imma."]}, "run_times": {"this_property": ["HSE06 single point, 9 runs: from 9 s (36 atoms, 4 k-points) to 1.9 min (107 atoms, 1 k-point, charged cell) on 16 vCPUs, summing to 12 min.", "r²SCAN single point (36 atoms, 4 k-points): 8 s on 4 vCPUs (AMD EPYC).", "r²SCAN single point, 10 runs (107 atoms, 1 k-point, charged cell): 10 to 20 s each on 16 vCPUs (AMD EPYC), summing to 2.5 min.", "The learned potential PET-MAD, relaxations and nudged elastic bands for a vacancy's hops, then single points of the smaller cell in PET-OMat (107 atoms, at least 3 paths, minima and saddles relaxed again with 323 atoms): 9.8 min on 16 vCPUs (AMD EPYC).", "The learned potential PET-MAD, finite-difference Hessian to precondition DFT's steps, 4 runs (107 atoms): 1.7 to 2.6 min each on 4 vCPUs, summing to 9.0 min.", "Together these used 7.2 vCPU-hours."]}}